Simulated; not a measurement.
{"material": "AlN with Ca on 8.33% of the cation sites and Ti on 8.33% of the cation sites, stress-free", "wanted": "its permittivity, stiffness and piezoelectric constants", "series": ["AlN with 4 X on cation sites and 4 Ti on cation sites, in a cell of 48 formula units, stress-free: the element X changes", "AlN with n Ca on cation sites and n Ti on cation sites, in a cell of 48 formula units, stress-free: the number n changes", "Wurtzites with 4 Ca on cation sites and 4 Ti on cation sites, in a cell of 48 formula units, stress-free: the host changes", "AlN with 4 Ca on cation sites and 4 X on cation sites, in a cell of 48 formula units, stress-free: the element X changes"], "method": "Plane-wave PAW DFT in our DFT code, at 0 K, in a neutral periodic cell of 48 formula units, Al40Ca4Ti4N48, with a smooth cutoff centred at 570 eV (510 in HSE06). Structures were searched with the learned potential PET-MAD, and relaxed on the forces of r²SCAN+rVV10. The cations are in one fixed quasi-random arrangement. The cell's a and c are relaxed, and it keeps its hexagonal shape. Values in r²SCAN, PBEsol, LDA and HSE06 are each relaxed again in that functional, on its own lattice. Gaps are between the last filled and the first empty level on four k-points that include Γ, after a search for lower electronic states. Optical permittivities and Born charges are by perturbation theory, on k-points that our DFT code refines. The ions' harmonic response, the stiffness and the Berry phases are by finite differences on the k-point (¼, ¼, ¼), and in HSE06 on those four points.", "definitions": "Permittivities are relative and at fixed strain, stiffnesses are at fixed field, and piezoelectric constants are the proper ones. All are those of one domain, with no part from moving walls, hopping defects or a change of phase. Axis 3 is c, from a cation to the anion that it bonds along c, and the tensors are averaged about it. d33f = e33/C33 and e31f = e31 − e33·C13/C33 are a clamped film's, kt² = e33²/(e33² + ε₀·ε33·C33), and the sound speed is the longitudinal one at open circuit. The effective polar frequency is that at which one vibration with all the Born charges' strength would give the ions' part of the permittivity. The shifts are means along axis 3, for a field or a strain along it, and linearity is tested only there. Coordinations are Hoppe's effective ones.", "known_errors": ["Mean errors of r²SCAN+rVV10 against measurements at room temperature, with marks that were set beforehand: undoped wurtzites' stiffness, 5% on 15 values (mark 10%); undoped wurtzites' piezoelectric constants, 17% on 6 values (mark 20%); undoped wurtzites' static permittivity, 8% on 5 values (mark 15%); AlScN's stiffness, 5% on 14 values (mark 10%) and 8% on 6 changes with doping (mark 50%); AlScN's piezoelectric constants e, 10% on 11 values (mark 20%) and 22% on 2 changes with doping (mark 50%); AlScN's piezoelectric constants d, 13% on 7 values (mark 30%); d33 in wurtzite alloys other than AlScN, 57% on 4 values (mark 30%), which misses; their gain in d33, 37% on 6 changes with doping (mark 50%); AlN alloys' coupling, 36% on 7 values (mark 30%) and 65% on 2 changes with doping (mark 50%), which misses; AlN alloys' sound speed, 6% on 5 values (mark 7%) and 20% on 3 changes with doping (mark 50%); AlN alloys' static permittivity, 19% on 8 values (mark 20%); wurtzites' optical permittivity, 12% on 11 values (mark 10%) and 37% on 5 changes with doping (mark 50%), which misses.", "For AlN and its alloys alone, the sizes were off by these amounts: static permittivity −35 to +15% (9 values); constants e −13 to +24% (14 values); constants d −22 to +28% (9 values); coupling −4 to +94% (7 values); stiffness −16 to +14% (19 values); optical permittivity −6 to −3% (3 values).", "Most alloys' measured values are films' or resonators', and laboratories differ by up to about half, so that error may not all be the method's. Strained films, GaN's piezoelectric constants and hosts other than AlN, GaN and ZnO weren't checked against measurements.", "Against denser k-meshes, in three alloys, the semilocal permittivities, stiffnesses and e33 moved by 0.2% at most, and the shears' e by under 2%.", "In 8 polar cells VASP, along our DFT code's patterns of shifts, differed on average by 12.6% in the ions' part of ε33, 1.2% in e33 and 0.3% in C33.", "In 12 nitride alloys, the standard deviation between two or three quasi-random arrangements was 0 to 8% in e33, 1 to 12% in d33f and 0 to 5% in ε33."], "phases": {"wurtzite": {"static_permittivity_33": {"r²SCAN+rVV10": 11.31, "r²SCAN": 11.37, "PBEsol": 12.18, "LDA": 11.88, "HSE06": 11.26}, "static_permittivity_11": {"r²SCAN+rVV10": 9.0, "r²SCAN": 9.03, "PBEsol": 9.6, "LDA": 9.4, "HSE06": 8.88}, "optical_permittivity_33": {"r²SCAN+rVV10": 4.99, "r²SCAN": 4.97, "PBEsol": 5.48, "LDA": 5.4, "HSE06": 4.78}, "optical_permittivity_11": {"r²SCAN+rVV10": 4.72, "r²SCAN": 4.7, "PBEsol": 5.14, "LDA": 5.08, "HSE06": 4.53}, "e33_C_per_m2": {"r²SCAN+rVV10": 1.67, "r²SCAN": 1.62, "PBEsol": 1.78, "LDA": 1.86, "HSE06": 1.68}, "e31_C_per_m2": {"r²SCAN+rVV10": -0.55, "r²SCAN": -0.52, "PBEsol": -0.59, "LDA": -0.62, "HSE06": -0.53}, "e15_C_per_m2": {"r²SCAN+rVV10": -0.32, "r²SCAN": -0.3, "PBEsol": -0.34, "LDA": -0.36, "HSE06": -0.31}, "d33_pm_per_V": {"r²SCAN+rVV10": 8.1, "r²SCAN": 7.8, "PBEsol": 9.8, "LDA": 10.0, "HSE06": 8.1}, "d31_pm_per_V": {"r²SCAN+rVV10": -3.1, "r²SCAN": -3.0, "PBEsol": -3.8, "LDA": -3.9, "HSE06": -3.1}, "d15_pm_per_V": {"r²SCAN+rVV10": -3.1, "r²SCAN": -2.9, "PBEsol": -3.6, "LDA": -3.7, "HSE06": -3.0}, "d33f_pm_per_V": {"r²SCAN+rVV10": 5.62, "r²SCAN": 5.45, "PBEsol": 6.56, "LDA": 6.59, "HSE06": 5.65}, "e31f_C_per_m2": {"r²SCAN+rVV10": -1.21, "r²SCAN": -1.15, "PBEsol": -1.35, "LDA": -1.43, "HSE06": -1.2}, "thickness_coupling_kt2_percent": {"r²SCAN+rVV10": 8.6, "r²SCAN": 8.1, "PBEsol": 9.8, "LDA": 10.5, "HSE06": 8.7}, "C33_GPa": {"r²SCAN+rVV10": 298, "r²SCAN": 298, "PBEsol": 272, "LDA": 283, "HSE06": 296}, "C11_GPa": {"r²SCAN+rVV10": 338, "r²SCAN": 337, "PBEsol": 316, "LDA": 331, "HSE06": 339}, "C12_GPa": {"r²SCAN+rVV10": 141, "r²SCAN": 137, "PBEsol": 136, "LDA": 145, "HSE06": 140}, "C13_GPa": {"r²SCAN+rVV10": 118, "r²SCAN": 115, "PBEsol": 116, "LDA": 124, "HSE06": 118}, "C44_GPa": {"r²SCAN+rVV10": 103, "r²SCAN": 103, "PBEsol": 94, "LDA": 98, "HSE06": 104}, "sound_speed_along_c_km_per_s": {"r²SCAN+rVV10": 9.92, "r²SCAN": 9.91, "PBEsol": 9.56, "LDA": 9.67, "HSE06": 9.9}, "gap_eV": {"r²SCAN+rVV10": 1.99, "r²SCAN": 1.99, "PBEsol": 1.73, "LDA": 1.71, "HSE06": 3.05}, "lattice_constants_A": {"r²SCAN+rVV10": [3.18, 5.02], "r²SCAN": [3.184, 5.028], "PBEsol": [3.187, 5.02], "LDA": [3.162, 4.976], "HSE06": [3.181, 5.016]}, "what_explains_them_in_r²SCAN+rVV10": {"c_over_a": 1.579, "mean_u": 0.3855, "least_and_most_buckling_of_a_column_A": [0.31, 0.66], "volume_per_cation_site_A3": 21.98, "density_g_per_cm3": 3.311, "by_element": {"Al": {"coordination": 3.9, "bond_A": 1.896, "bader_charge_e": 2.49, "born_charge_11_33_e": [2.59, 2.73], "shift_against_N_pm_per_MV_per_cm": 0.25, "shift_against_N_pm_per_percent_of_strain": 0.89}, "Ca": {"coordination": 4.0, "bond_A": 2.24, "bader_charge_e": 1.43, "born_charge_11_33_e": [2.17, 2.38], "shift_against_N_pm_per_MV_per_cm": 0.27, "shift_against_N_pm_per_percent_of_strain": 2.38}, "Ti": {"coordination": 4.0, "bond_A": 1.937, "bader_charge_e": 2.05, "born_charge_11_33_e": [3.46, 3.89], "shift_against_N_pm_per_MV_per_cm": 0.36, "shift_against_N_pm_per_percent_of_strain": 1.62}, "N": {"coordination": 3.7, "bond_A": 1.905, "bader_charge_e": -2.37, "born_charge_11_33_e": [-2.63, -2.8]}}, "largest_shear_stress_that_the_held_shape_leaves_GPa": 0.6, "effective_polar_frequency_11_33_per_cm": [624, 547], "ions'_part_of_the_permittivity_33": {"linear": 6.32, "between fields of ±1 MV/cm": 6.32}, "with_the_ions_clamped": {"e33_C_per_m2": -0.5, "C33_GPa": 421}, "ions'_part_of_e33_C_per_m2": {"linear": 2.17, "between strains of ±0.5%": 2.17}}}}, "changes": {"from": "AlN, stress-free", "the wurtzite phase's static permittivity along c": {"r²SCAN+rVV10": 2.16, "r²SCAN": 2.2, "PBEsol": 2.39, "LDA": 2.35, "HSE06": 2.11, "methods_agree_on_the_sign": "yes"}, "the wurtzite phase's e33, in C/m²": {"r²SCAN+rVV10": 0.16, "r²SCAN": 0.16, "PBEsol": 0.19, "LDA": 0.22, "HSE06": 0.15, "methods_agree_on_the_sign": "yes"}, "the wurtzite phase's d33 with its plane clamped, in pm/V": {"r²SCAN+rVV10": 1.7, "r²SCAN": 1.64, "PBEsol": 2.08, "LDA": 2.16, "HSE06": 1.63, "methods_agree_on_the_sign": "yes"}, "the wurtzite phase's thickness coupling kt², in %": {"r²SCAN+rVV10": 1.8, "r²SCAN": 1.7, "PBEsol": 2.2, "LDA": 2.6, "HSE06": 1.6, "methods_agree_on_the_sign": "yes"}, "the wurtzite phase's C33, in GPa": {"r²SCAN+rVV10": -86, "r²SCAN": -86, "PBEsol": -82, "LDA": -88, "HSE06": -85, "methods_agree_on_the_sign": "yes"}}, "r²SCAN+rVV10_structure_of_the_wurtzite_phase": {"cell_A": [[9.54, 0.0, 0.0], [0.0, 11.016, 0.0], [0.0, 0.0, 10.039]], "fractional_positions": {"Al": "0.0007 0.9988 0.9997; 0.1652 0.2475 0.9964; 0.0015 0.1641 0.2496; 0.1595 0.4079 0.2522; 0.9976 0.9989 0.5016; 0.1632 0.2520 0.5010; 0.9974 0.1664 0.7490; 0.1609 0.4101 0.7471; 0.0047 0.5009 0.9952; 0.1606 0.7528 0.0065; 0.9989 0.6670 0.2563; 0.1607 0.9215 0.2504; 0.9967 0.5015 0.5063; 0.1557 0.7545 0.5010; 0.9984 0.6685 0.7495; 0.1595 0.9179 0.7560; 0.3309 0.9958 0.9962; 0.5007 0.2554 0.0045; 0.3316 0.1713 0.2447; 0.5026 0.4087 0.2506; 0.4999 0.2475 0.4961; 0.3329 0.1579 0.7547; 0.3288 0.4945 0.0176; 0.5002 0.7475 0.0045; 0.5060 0.9247 0.2559; 0.5080 0.7534 0.4999; 0.4990 0.9136 0.7519; 0.8325 0.2554 0.9926; 0.6670 0.1628 0.2558; 0.6710 0.9977 0.5051; 0.8348 0.2466 0.5009; 0.6658 0.1676 0.7434; 0.8373 0.4191 0.7510; 0.6668 0.5013 0.9990; 0.8405 0.7491 0.9957; 0.8347 0.9223 0.2570; 0.6744 0.5014 0.5026; 0.8376 0.7530 0.5045; 0.6758 0.6714 0.7483; 0.8411 0.9148 0.7490", "Ca": "0.3316 0.0071 0.4973; 0.5016 0.4081 0.7474; 0.3319 0.6678 0.7598; 0.6677 0.0048 0.9852", "Ti": "0.3291 0.6693 0.2339; 0.3276 0.4957 0.4819; 0.8373 0.4143 0.2463; 0.6723 0.6702 0.2488", "N": "0.9969 0.0028 0.1896; 0.1612 0.2493 0.1852; 0.9995 0.1659 0.4397; 0.1481 0.4149 0.4373; 0.9995 0.0051 0.6906; 0.1647 0.2454 0.6930; 0.9968 0.1672 0.9403; 0.1692 0.4156 0.9411; 0.0037 0.5021 0.1889; 0.1569 0.7530 0.1967; 0.9953 0.6619 0.4424; 0.1409 0.9076 0.4310; 0.0014 0.4996 0.6949; 0.1435 0.7620 0.6854; 0.0044 0.6631 0.9424; 0.1635 0.9151 0.9497; 0.3331 0.0006 0.1965; 0.5050 0.2463 0.1937; 0.3289 0.2011 0.4251; 0.5137 0.4175 0.4427; 0.3278 0.9935 0.7197; 0.4946 0.2185 0.6761; 0.3350 0.1684 0.9475; 0.4957 0.4240 0.9750; 0.3289 0.4910 0.2136; 0.5054 0.7551 0.1971; 0.3323 0.6740 0.4356; 0.5232 0.9079 0.4376; 0.3071 0.4871 0.6591; 0.5245 0.7564 0.6823; 0.3288 0.6617 0.9962; 0.4774 0.8980 0.9379; 0.6714 0.0017 0.2088; 0.8336 0.2486 0.1895; 0.6704 0.1666 0.4440; 0.8358 0.4145 0.4372; 0.6724 0.9988 0.7013; 0.8350 0.2542 0.6889; 0.6642 0.2015 0.9264; 0.8370 0.4227 0.9454; 0.6677 0.4998 0.1945; 0.8389 0.7528 0.1919; 0.6738 0.6648 0.4368; 0.8350 0.9158 0.4467; 0.6923 0.5126 0.6852; 0.8375 0.7510 0.6914; 0.6686 0.6668 0.9467; 0.8598 0.9029 0.9329"}}, "run_times": ["one phase's search with PET-MAD, and its r²SCAN+rVV10 relaxations in our DFT code, 2 runs (96 atoms): 167 to 256 s each on 8 vCPUs (AMD EPYC).", "r²SCAN+rVV10 relaxations and responses to fields and strains, for 1 phase, in our DFT code (96 atoms): 807 s on 16 vCPUs (AMD EPYC).", "the phases relaxed again in r²SCAN, in our DFT code, with steps from PET-MAD (96 atoms): 49 s on 8 vCPUs (AMD EPYC).", "r²SCAN relaxations and responses to fields and strains, for 1 phase, in our DFT code (96 atoms): 446 s on 16 vCPUs (AMD EPYC).", "the phases relaxed again in PBEsol, in our DFT code, with steps from PET-MAD (96 atoms): 48 s on 8 vCPUs (AMD EPYC).", "PBEsol relaxations and responses to fields and strains, for 1 phase, in our DFT code (96 atoms): 473 s on 16 vCPUs (AMD EPYC).", "the phases relaxed again in LDA, in our DFT code, with steps from PET-MAD (96 atoms): 55 s on 8 vCPUs (AMD EPYC).", "LDA relaxations and responses to fields and strains, for 1 phase, in our DFT code (96 atoms): 301 s on 16 vCPUs (AMD EPYC).", "HSE06 relaxations and responses to fields and strains, for 1 phase, in our DFT code (96 atoms): 142 s on one H100."]}